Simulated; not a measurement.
{"formula": "Ba3MgTa2O9", "space_group": "P-3m1", "property": "electronic permittivity and Born charges", "method": {"name": "HSE06 perturbation theory, with the ions held, on the structure from r²SCAN", "program": "dft", "known_error": "In our tests of HSE06 on 19 crystals without moments, the electronic permittivity was typically 2% from the measured one, and at worst 35% too low."}, "notes": ["The indices and the reflectance, at normal incidence, hold well below the gap and above the vibrations, and the polarisability is by Clausius and Mossotti's relation. A single permittivity is a mean over directions, and the single index and the reflectance follow from the mean electronic permittivity. The principal indices are listed lowest first, and the birefringence is their spread.", "Tensors have x along a and y in the plane of a and b, and a Born tensor is that of the atom at its site's listed position, with a row for each direction of the field. An element's sites are numbered in the structure's order.", "The structure's stability wasn't tested in HSE06.", "The values leave out spin–orbit coupling.", "The remaining notes are on the crystal's structure and ground state.", "In a wide-gap oxide of Ti, V, Nb, Ta, Mo or W, the gap in r²SCAN is typically 0 to 15% below the measured edge of absorption, by our tests."], "values": {"electronic_permittivity": 4.06, "refractive_index": 2.02, "principal_refractive_indices": [2.002, 2.023, 2.023], "birefringence": 0.02, "reflectance_below_the_gap": 0.113, "electronic_polarisability_Å3_per_formula_unit": 24.8, "electronic_permittivity_tensor": [[4.09, 0, 0], [0, 4.09, 0], [0, 0, 4.01]], "born_charges_e": [{"site": "Ba1", "mean": 2.74, "tensor": [[3.01, 0, 0], [0, 3.01, 0], [0, 0, 2.2]]}, {"site": "Ba2", "mean": 2.78, "tensor": [[2.65, 0, 0], [0, 2.65, 0], [0, 0, 3.04]]}, {"site": "Mg", "mean": 2.71, "tensor": [[2.67, 0, 0], [0, 2.67, 0], [0, 0, 2.79]]}, {"site": "Ta", "mean": 6.28, "tensor": [[6.45, 0, 0], [0, 6.45, 0], [0, 0, 5.95]]}, {"site": "O1", "mean": -2.84, "tensor": [[-1.87, 0, 0], [0, -3.91, -1.55], [0, -1.25, -2.74]]}, {"site": "O2", "mean": -2.51, "tensor": [[-2.81, 0.48, -0.57], [0.48, -2.26, 0.33], [-0.65, 0.38, -2.46]]}]}, "structure": {"cell": {"a": 5.781, "c": 7.103}, "sites": [["Ba", "1a", 0, 0, 0], ["Ba", "2d", "1/3", "2/3", 0.3363], ["Mg", "1b", 0, 0, 0.5], ["Ta", "2d", "1/3", "2/3", 0.823], ["O", "3e", 0.5, 0, 0], ["O", "6i", 0.1719, 0.8281, 0.6752]], "relaxed_in": "r²SCAN", "starting_structure": "a measured one from the Crystallography Open Database"}, "ground_state": {"method": "r²SCAN", "program": "dft", "energy_above_hull_meV_per_atom": 0, "magnetic_order": "none"}, "run_times": {"this_property": ["HSE06 single point (15 atoms, 18 k-points): 11 s on 16 vCPUs (AMD EPYC).", "HSE06 DFPT permittivity and Born charges with their ground state (15 atoms, 18 k-points, 32-point k-mesh for the field's response in a reduced basis, 2×2×2 k-mesh for the exact exchange in that response): 15 min on 16 vCPUs (AMD EPYC).", "Together these used 4.1 vCPU-hours."]}}